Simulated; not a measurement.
{"formula": "BaMn2Al9", "space_group": "P6/mmm", "property": "Bader charges", "method": {"name": "r²SCAN, with Bader's analysis of the density", "program": "our DFT code", "known_error": "In our tests on over 100 crystals, our DFT code's and VASP's mean charges of an element differed by 0.01 e in the median, and by about 0.3 e at most, in perchlorates, where our DFT code's match a calculation with all the electrons."}, "notes": ["Sites are numbered by element in the order of the structure's list, and are given only where an element's atoms differ by 0.05 e or more.", "A Bader charge is not an oxidation state: in a salt it's usually smaller, and in an alloy it also counts how the atoms share the space.", "Our own script averages the atoms' charges, and gives any maximum of the density on a bond between two like atoms of a non-metal or metalloid to those atoms.", "Electrons between the atoms, as in an electride, count as an atom's unless the density has a maximum there.", "The remaining notes are on the crystal's structure and ground state.", "r²SCAN can give a metal moments that are too large, or that the real one lacks, and can choose the wrong order."], "structure": {"cell": {"a": 8.122, "c": 3.941}, "sites": [["Ba", "1a", 0, 0, 0], ["Mn", "2c", "1/3", "2/3", 0], ["Al", "3f", 0.5, 0, 0], ["Al", "6m", 0.216, 0.432, 0.5]], "relaxed_in": "r²SCAN", "starting_structure": "a calculated one from the Alexandria database"}, "values": {"mean_charges_e": {"Ba": 1.18, "Mn": -4.34, "Al": 0.83}, "charges_of_unlike_sites_e": {"Al1": 1.35, "Al2": 0.57}, "mean_basin_volumes_Å3": {"Ba": 28.0, "Mn": 33.1, "Al": 14.6}}, "ground_state": {"method": "r²SCAN", "program": "our DFT code", "energy_above_hull_meV_per_atom": 38, "magnetic_order": "ferromagnetic"}, "run_times": {"this_property": ["Our DFT code, r²SCAN single point with Bader charges (12 atoms, 468 k-points, spin-polarised): 22 s on 16 vCPUs (AMD EPYC)."]}}